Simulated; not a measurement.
{"formula": "Cs2KAsCl6", "space_group": "Fm-3m", "property": "band gap", "method": {"name": "HSE06, without phonons or spin–orbit coupling, but for the values that name the coupling", "program": "dft"}, "values": {"band_gap_eV": 4.32, "gap_type": "direct", "valence_top_at": "L", "conduction_bottom_at": "L", "least_direct_gap_eV": 4.32, "band_gap_with_spin_orbit_eV": 4.29}, "structure": {"cell": {"a": 10.813}, "sites": [["Cs", "8c", 0.25, 0.25, 0.25], ["K", "4a", 0, 0, 0], ["As", "4b", 0.5, 0.5, 0.5], ["Cl", "24e", 0.2701, 0, 0]], "relaxed_in": "r²SCAN+rVV10", "starting_structure": "a calculated one from the Open Quantum Materials Database"}, "ground_state": {"method": "r²SCAN+rVV10", "program": "dft", "energy_above_hull_meV_per_atom": 32, "band_gap_eV": 3.69, "magnetic_order": "none"}, "notes_on_the_results": {"notes": ["The gap with spin–orbit coupling is HSE06's, less the 0.03 eV that the coupling takes from the gap in r²SCAN on this structure."], "on_the_method": {"known_error": "In our tests on ten ionic halides to which it gave 4 to 6 eV, HSE06 was 1.1 to 2.6 eV narrower than the measured band gap."}}, "run_times": {"this_property": ["HSE06 single point with band energies (10 atoms, 16 k-points, bands at 2 k-points): 15 s on 16 vCPUs (Intel Xeon).", "r²SCAN single point, 2 runs (10 atoms): 10 s (3×3×3 k-mesh) and 12 s (5×5×5 k-mesh) on 4 vCPUs (Intel Xeon).", "r²SCAN single point with band energies, 2 runs (10 atoms, 3×3×3 k-mesh): 9 s (bands at 3 k-points) and 15 s (bands at 22 k-points) on 4 vCPUs (Intel Xeon).", "r²SCAN+SOC single point with band energies (10 atoms, 3×3×3 k-mesh, with a search for the band edges over many further k-points): 5 s on 16 vCPUs (Intel Xeon).", "Together these used 8.4 vCPU-minutes.", "Of these, the runs added for a study of the band edges with spin–orbit coupling (methods run: r²SCAN, r²SCAN+SOC) used 4.4 vCPU-minutes.", "A calculation may also rest on runs that weren't added for it."]}}